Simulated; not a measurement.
{"formula": "CaPtAuIn2", "space_group": "P4/nmm", "property": "plasma frequency and Fermi velocity", "method": {"name": "r²SCAN", "program": "The DFT code and BoltzTraP2 26.3.1", "known_error": "In our tests on 28 metals, its plasma frequencies missed the measured ones by 13% in the median and were mostly too high, most of all in the magnets Fe and FeSn, at 1.7 and 2.6 times the measured."}, "notes": ["BoltzTraP2 interpolated the bands from 594 irreducible k-points. The sums over the Fermi surface are at 300 K, without spin–orbit coupling. The plasma frequency is Drude's, unscreened. All electrons are taken to have one mean free path λ, which isn't calculated. Correlations that make electrons heavier are left out."], "structure": {"origin_choice": 2, "cell": {"a": 4.452, "c": 11.607}, "sites": [["Ca", "2c", 0.25, 0.25, 0.2604], ["Pt", "2c", 0.25, 0.25, 0.6359], ["Au", "2a", 0.75, 0.25, 0], ["In", "2b", 0.75, 0.25, 0.5], ["In", "2c", 0.25, 0.25, 0.8607]], "relaxed_in": "r²SCAN", "starting_structure": "a calculated one from the Open Quantum Materials Database"}, "values": {"plasma_frequency_eV": 5.22, "rms_fermi_velocity_1e5_m_per_s": 7.22, "resistivity_times_mean_free_path_1e-16_ohm_m2": 13.5, "lowest_plasma_frequency_eV": 3.97, "highest_plasma_frequency_eV": 5.74, "resistivity_times_mean_free_path_along_best_axis_1e-16_ohm_m2": 11.0, "resistivity_times_mean_free_path_along_worst_axis_1e-16_ohm_m2": 25.1}, "ground_state": {"method": "r²SCAN", "program": "dft", "energy_above_hull_meV_per_atom": 80, "magnetic_order": "none"}, "notes_on_the_results": {"notes": ["The plasma frequency is 5.74 eV in the ab plane and 3.97 along c, with a root mean square of 5.22. On their own k-mesh, these sums have 0.46 states per eV and atom at the Fermi level.", "The resistivity times λ is 11.0 × 10⁻¹⁶ Ω m² in the ab plane and 25.1 along c, with a harmonic mean of 13.5."]}, "run_times": {"this_property": ["r²SCAN single point with band energies (10 atoms, 196 k-points, bands at 45 k-points): 41 s on 4 vCPUs (Intel Xeon).", "r²SCAN single point with band energies, 6 runs (10 atoms, 196 k-points): from 22 s (bands at 234 k-points) to 44 s (bands at 320 k-points) on 16 vCPUs (Intel Xeon), summing to 2.9 min.", "BoltzTraP2, band interpolation and Boltzmann transport, 4 runs (10 atoms, 10 bands): from 5 s (45 irreducible k-points) to 8 s (594 irreducible k-points) on 4 vCPUs (AMD EPYC), summing to 28 s.", "Together these used 51 vCPU-minutes."]}}